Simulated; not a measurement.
{"series": "dissociative adsorption, as the crystal changes (reaction: Zn(C₂H₅)₂(g) → ZnC₂H₅* + C₂H₅*; face: (111)B-2×2; cover of the other sites: none; at two atoms of one trimer (bare As and bare As))", "what_changes": "the crystal", "about": "These values are gathered from the members' own records, and the series may have further members that aren't given here. A pair of members is compared in the methods that have both. The methods disagree on it if two put it in opposite orders, each by more than any stated margin, and it's otherwise too close to tell if one is within that margin. Signs are counted likewise. A percentage is null where the mean size is within the margin. Agreement between methods doesn't show that they're right.", "quantities": [{"quantity": "the barrier from the lowest earlier minimum on the surface to the saddle, in eV", "methods_and_checks": ["Plane-wave PAW DFT on slabs in the DFT code, with no zero-point terms. A learned potential proposed the structures, r²SCAN+rVV10 converged them, and any other method is a single point on those. This sort of step missed our check against measurements. Against 3 measured activation energies of hydrides' and HCl's sticking on Si(001) and Ge(001), with zero-point terms added and the lowest of our mechanisms for each, r²SCAN+rVV10 was off by 0.33 eV on average (98% of their mean size), and too low in each. On the same structures the error was 0.26 eV (77%) in HSE06-D3(BJ), 0.21 eV (62%) in rev-vdW-DF2, 0.19 eV (57%) in RPBE. An apparent activation energy of sticking is only a rough measure of the saddle's energy from the gas. RPBE has no dispersion term, so can put a state that dispersion binds, as it does a large adsorbed molecule, far too high. The methods' agreement is therefore also counted without it."], "members": [{"member": "GaAs", "r²SCAN+rVV10": 0.65, "HSE06-D3(BJ)": 0.64, "rev-vdW-DF2": 0.73, "RPBE": 1.03}, {"member": "InAs", "r²SCAN+rVV10": 0.76, "HSE06-D3(BJ)": 0.8, "rev-vdW-DF2": 0.79, "RPBE": 0.92}], "agreement": {"margin": 0.03, "all methods but RPBE": {"on_each_member's_sign": {"agree": 2, "disagree": 0}, "on_each_pair's_order": {"agree": 1, "disagree": 0}}, "all methods": {"on_each_member's_sign": {"agree": 2, "disagree": 0}, "on_each_pair's_order": {"agree": 0, "disagree": 1}}, "HSE06-D3(BJ) against r²SCAN+rVV10": {"on_each_member's_sign": {"agree": 2, "disagree": 0}, "on_each_pair's_order": {"agree": 1, "disagree": 0}, "mean_difference": 0.015, "mean_absolute_difference_as_percent_of_the_mean_size": 3.5, "mean_absolute_difference_in_changes_between_members_as_percent_of_their_mean_size": 45.5}, "rev-vdW-DF2 against r²SCAN+rVV10": {"on_each_member's_sign": {"agree": 2, "disagree": 0}, "on_each_pair's_order": {"agree": 1, "disagree": 0}, "mean_difference": 0.055, "mean_absolute_difference_as_percent_of_the_mean_size": 7.8, "mean_absolute_difference_in_changes_between_members_as_percent_of_their_mean_size": 45.5}, "RPBE against r²SCAN+rVV10": {"on_each_member's_sign": {"agree": 2, "disagree": 0}, "on_each_pair's_order": {"agree": 0, "disagree": 1}, "mean_difference": 0.27, "mean_absolute_difference_as_percent_of_the_mean_size": 38.3, "mean_absolute_difference_in_changes_between_members_as_percent_of_their_mean_size": 200.0}}}, {"quantity": "the largest rise on the whole way from the reactants to the products, any desorption included, in eV", "methods_and_checks": ["Plane-wave PAW DFT on slabs in the DFT code, with no zero-point terms. A learned potential proposed the structures, r²SCAN+rVV10 converged them, and any other method is a single point on those. This sort of step missed our check against measurements. Against 3 measured activation energies of hydrides' and HCl's sticking on Si(001) and Ge(001), with zero-point terms added and the lowest of our mechanisms for each, r²SCAN+rVV10 was off by 0.33 eV on average (98% of their mean size), and too low in each. On the same structures the error was 0.26 eV (77%) in HSE06-D3(BJ), 0.21 eV (62%) in rev-vdW-DF2, 0.19 eV (57%) in RPBE. An apparent activation energy of sticking is only a rough measure of the saddle's energy from the gas. RPBE has no dispersion term, so can put a state that dispersion binds, as it does a large adsorbed molecule, far too high. The methods' agreement is therefore also counted without it."], "members": [{"member": "GaAs", "r²SCAN+rVV10": 0.65, "HSE06-D3(BJ)": 0.64, "rev-vdW-DF2": 0.73, "RPBE": 1.54}, {"member": "InAs", "r²SCAN+rVV10": 0.76, "HSE06-D3(BJ)": 0.8, "rev-vdW-DF2": 0.79, "RPBE": 1.43}], "agreement": {"margin": 0.03, "all methods but RPBE": {"on_each_member's_sign": {"agree": 2, "disagree": 0}, "on_each_pair's_order": {"agree": 1, "disagree": 0}}, "all methods": {"on_each_member's_sign": {"agree": 2, "disagree": 0}, "on_each_pair's_order": {"agree": 0, "disagree": 1}}, "HSE06-D3(BJ) against r²SCAN+rVV10": {"on_each_member's_sign": {"agree": 2, "disagree": 0}, "on_each_pair's_order": {"agree": 1, "disagree": 0}, "mean_difference": 0.015, "mean_absolute_difference_as_percent_of_the_mean_size": 3.5, "mean_absolute_difference_in_changes_between_members_as_percent_of_their_mean_size": 45.5}, "rev-vdW-DF2 against r²SCAN+rVV10": {"on_each_member's_sign": {"agree": 2, "disagree": 0}, "on_each_pair's_order": {"agree": 1, "disagree": 0}, "mean_difference": 0.055, "mean_absolute_difference_as_percent_of_the_mean_size": 7.8, "mean_absolute_difference_in_changes_between_members_as_percent_of_their_mean_size": 45.5}, "RPBE against r²SCAN+rVV10": {"on_each_member's_sign": {"agree": 2, "disagree": 0}, "on_each_pair's_order": {"agree": 0, "disagree": 1}, "mean_difference": 0.78, "mean_absolute_difference_as_percent_of_the_mean_size": 110.6, "mean_absolute_difference_in_changes_between_members_as_percent_of_their_mean_size": 200.0}}}, {"quantity": "the saddle's energy from the gas, in eV", "methods_and_checks": ["Plane-wave PAW DFT on slabs in the DFT code, with no zero-point terms. A learned potential proposed the structures, r²SCAN+rVV10 converged them, and any other method is a single point on those. This sort of step missed our check against measurements. Against 3 measured activation energies of hydrides' and HCl's sticking on Si(001) and Ge(001), with zero-point terms added and the lowest of our mechanisms for each, r²SCAN+rVV10 was off by 0.33 eV on average (98% of their mean size), and too low in each. On the same structures the error was 0.26 eV (77%) in HSE06-D3(BJ), 0.21 eV (62%) in rev-vdW-DF2, 0.19 eV (57%) in RPBE. An apparent activation energy of sticking is only a rough measure of the saddle's energy from the gas. RPBE has no dispersion term, so can put a state that dispersion binds, as it does a large adsorbed molecule, far too high. The methods' agreement is therefore also counted without it."], "members": [{"member": "GaAs", "r²SCAN+rVV10": 0.13, "HSE06-D3(BJ)": -0.06, "rev-vdW-DF2": 0.32, "RPBE": 1.54}, {"member": "InAs", "r²SCAN+rVV10": 0.1, "HSE06-D3(BJ)": -0.02, "rev-vdW-DF2": 0.29, "RPBE": 1.43}], "agreement": {"margin": 0.03, "all methods but RPBE": {"on_each_member's_sign": {"agree": 0, "disagree": 1, "too_close_to_tell": 1}, "on_each_pair's_order": {"agree": 0, "disagree": 0, "too_close_to_tell": 1}}, "all methods": {"on_each_member's_sign": {"agree": 0, "disagree": 1, "too_close_to_tell": 1}, "on_each_pair's_order": {"agree": 0, "disagree": 1}}, "HSE06-D3(BJ) against r²SCAN+rVV10": {"on_each_member's_sign": {"agree": 0, "disagree": 1, "too_close_to_tell": 1}, "on_each_pair's_order": {"agree": 0, "disagree": 0, "too_close_to_tell": 1}, "mean_difference": -0.155, "mean_absolute_difference_as_percent_of_the_mean_size": 134.8, "mean_absolute_difference_in_changes_between_members_as_percent_of_their_mean_size": null}, "rev-vdW-DF2 against r²SCAN+rVV10": {"on_each_member's_sign": {"agree": 2, "disagree": 0}, "on_each_pair's_order": {"agree": 0, "disagree": 0, "too_close_to_tell": 1}, "mean_difference": 0.19, "mean_absolute_difference_as_percent_of_the_mean_size": 165.2, "mean_absolute_difference_in_changes_between_members_as_percent_of_their_mean_size": null}, "RPBE against r²SCAN+rVV10": {"on_each_member's_sign": {"agree": 2, "disagree": 0}, "on_each_pair's_order": {"agree": 0, "disagree": 0, "too_close_to_tell": 1}, "mean_difference": 1.37, "mean_absolute_difference_as_percent_of_the_mean_size": 1191.3, "mean_absolute_difference_in_changes_between_members_as_percent_of_their_mean_size": null}}}, {"quantity": "the adsorption energy, in eV", "methods_and_checks": ["Plane-wave PAW DFT on slabs in the DFT code, with no zero-point terms. A learned potential proposed the structures, r²SCAN+rVV10 converged them, and any other method is a single point on those. This sort of step missed our check against measurements. Against 3 measured activation energies of hydrides' and HCl's sticking on Si(001) and Ge(001), with zero-point terms added and the lowest of our mechanisms for each, r²SCAN+rVV10 was off by 0.33 eV on average (98% of their mean size), and too low in each. On the same structures the error was 0.26 eV (77%) in HSE06-D3(BJ), 0.21 eV (62%) in rev-vdW-DF2, 0.19 eV (57%) in RPBE. An apparent activation energy of sticking is only a rough measure of the saddle's energy from the gas. RPBE has no dispersion term, so can put a state that dispersion binds, as it does a large adsorbed molecule, far too high. The methods' agreement is therefore also counted without it."], "members": [{"member": "GaAs", "r²SCAN+rVV10": -0.51, "HSE06-D3(BJ)": -0.7, "rev-vdW-DF2": -0.4, "RPBE": 0.52}, {"member": "InAs", "r²SCAN+rVV10": -0.66, "HSE06-D3(BJ)": -0.83, "rev-vdW-DF2": -0.5, "RPBE": 0.5}], "agreement": {"margin": 0.03, "all methods but RPBE": {"on_each_member's_sign": {"agree": 2, "disagree": 0}, "on_each_pair's_order": {"agree": 1, "disagree": 0}}, "all methods": {"on_each_member's_sign": {"agree": 0, "disagree": 2}, "on_each_pair's_order": {"agree": 0, "disagree": 0, "too_close_to_tell": 1}}, "HSE06-D3(BJ) against r²SCAN+rVV10": {"on_each_member's_sign": {"agree": 2, "disagree": 0}, "on_each_pair's_order": {"agree": 1, "disagree": 0}, "mean_difference": -0.18, "mean_absolute_difference_as_percent_of_the_mean_size": 30.8, "mean_absolute_difference_in_changes_between_members_as_percent_of_their_mean_size": 13.3}, "rev-vdW-DF2 against r²SCAN+rVV10": {"on_each_member's_sign": {"agree": 2, "disagree": 0}, "on_each_pair's_order": {"agree": 1, "disagree": 0}, "mean_difference": 0.135, "mean_absolute_difference_as_percent_of_the_mean_size": 23.1, "mean_absolute_difference_in_changes_between_members_as_percent_of_their_mean_size": 33.3}, "RPBE against r²SCAN+rVV10": {"on_each_member's_sign": {"agree": 0, "disagree": 2}, "on_each_pair's_order": {"agree": 0, "disagree": 0, "too_close_to_tell": 1}, "mean_difference": 1.1, "mean_absolute_difference_as_percent_of_the_mean_size": 187.2, "mean_absolute_difference_in_changes_between_members_as_percent_of_their_mean_size": 86.7}}}, {"quantity": "the reaction energy, in eV", "methods_and_checks": ["Plane-wave PAW DFT on slabs in the DFT code, with no zero-point terms. A learned potential proposed the structures, r²SCAN+rVV10 converged them, and any other method is a single point on those. This sort of step missed our check against measurements. Against 3 measured activation energies of hydrides' and HCl's sticking on Si(001) and Ge(001), with zero-point terms added and the lowest of our mechanisms for each, r²SCAN+rVV10 was off by 0.33 eV on average (98% of their mean size), and too low in each. On the same structures the error was 0.26 eV (77%) in HSE06-D3(BJ), 0.21 eV (62%) in rev-vdW-DF2, 0.19 eV (57%) in RPBE. An apparent activation energy of sticking is only a rough measure of the saddle's energy from the gas. RPBE has no dispersion term, so can put a state that dispersion binds, as it does a large adsorbed molecule, far too high. The methods' agreement is therefore also counted without it."], "members": [{"member": "GaAs", "r²SCAN+rVV10": -1.25, "HSE06-D3(BJ)": -1.56, "rev-vdW-DF2": -1.01, "RPBE": 0.04}, {"member": "InAs", "r²SCAN+rVV10": -1.28, "HSE06-D3(BJ)": -1.56, "rev-vdW-DF2": -1.03, "RPBE": -0.09}], "agreement": {"margin": 0.03, "all methods but RPBE": {"on_each_member's_sign": {"agree": 2, "disagree": 0}, "on_each_pair's_order": {"agree": 0, "disagree": 0, "too_close_to_tell": 1}}, "all methods": {"on_each_member's_sign": {"agree": 1, "disagree": 1}, "on_each_pair's_order": {"agree": 0, "disagree": 0, "too_close_to_tell": 1}}, "HSE06-D3(BJ) against r²SCAN+rVV10": {"on_each_member's_sign": {"agree": 2, "disagree": 0}, "on_each_pair's_order": {"agree": 0, "disagree": 0, "too_close_to_tell": 1}, "mean_difference": -0.295, "mean_absolute_difference_as_percent_of_the_mean_size": 23.3, "mean_absolute_difference_in_changes_between_members_as_percent_of_their_mean_size": 100.0}, "rev-vdW-DF2 against r²SCAN+rVV10": {"on_each_member's_sign": {"agree": 2, "disagree": 0}, "on_each_pair's_order": {"agree": 0, "disagree": 0, "too_close_to_tell": 1}, "mean_difference": 0.245, "mean_absolute_difference_as_percent_of_the_mean_size": 19.4, "mean_absolute_difference_in_changes_between_members_as_percent_of_their_mean_size": 33.3}, "RPBE against r²SCAN+rVV10": {"on_each_member's_sign": {"agree": 1, "disagree": 1}, "on_each_pair's_order": {"agree": 0, "disagree": 0, "too_close_to_tell": 1}, "mean_difference": 1.24, "mean_absolute_difference_as_percent_of_the_mean_size": 98.0, "mean_absolute_difference_in_changes_between_members_as_percent_of_their_mean_size": 333.3}}}]}